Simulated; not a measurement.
{"formula": "TiTaO4", "space_group": "I4_1md", "property": "band gap and magnetic moments under pressure", "method": {"name": "r²SCAN+U (U = 1.4 eV on Ti), from cells of slightly less and more volume with the shape and atoms relaxed, at 0 K", "program": "dft", "known_error": "In our tests of r²SCAN on nine mostly stiff crystals without moments, the gap's dE/d ln V was on average 1.0 eV from the measured one and its dE/dP 7 meV per GPa, though a soft crystal's error per GPa can be many times that, and those tests say nothing of a magnet's slopes."}, "notes": ["The slopes leave out spin–orbit coupling, which can change them.", "The remaining notes are on the crystal's structure and ground state.", "r²SCAN+U can choose the wrong magnetic order, or give one to a crystal that really has none.", "A U can give moments to a compound with one d electron that really has none, as it does the metal SrVO₃, and VO₂, whose ions really pair."], "values": {"gap_slope_with_pressure_meV_per_GPa": -18.4, "gap_slope_with_log_volume_eV": 4.14, "least_direct_gap_slope_with_log_volume_eV": 4.08, "log_moment_slope_with_log_volume": 0.28, "hydrostatic_bulk_modulus_GPa": 225}, "structure": {"cell": {"a": 6.655, "c": 6.192}, "sites": [["Ti", "4a", 0, 0, 0], ["Ta", "4a", 0, 0, 0.4887], ["O", "8b", 0, 0.1981, 0.7373], ["O", "8b", 0, 0.2017, 0.2631]], "relaxed_in": "r²SCAN+U (U = 1.4 eV on Ti)", "starting_structure": "a calculated one from the Materials Project"}, "ground_state": {"method": "r²SCAN+U", "program": "dft", "energy_above_hull_meV_per_atom": 0, "band_gap_eV": 1.25, "band_gap_with_spin_orbit_eV": 1.22, "magnetic_order": "antiferromagnetic"}, "notes_on_the_results": {"notes": ["With 2% less and more volume (steps of 0.02 in ln V), and the shape and atoms relaxed, in the same magnetic order, the pressure changes by +4.70 and −4.31 GPa, which is a bulk modulus of 225 GPa. Each 1% of volume changes a by 0.33% and c by 0.34%.", "The r²SCAN+U gap changes by −84 meV when squeezed and by +82 meV when stretched, so dE/d ln V is 4.14 eV and dE/dP is −18.4 meV per GPa.", "The least direct gap changes by −82 meV when squeezed and by +81 meV when stretched, so its dE/d ln V is 4.08 eV and its dE/dP is −18.1 meV per GPa.", "The integral of the spin density's size, which is 0.17 μB per atom, changes by −0.58% when squeezed and by +0.55% when stretched, so d ln m/d ln V is 0.28."]}, "run_times": {"this_property": ["r²SCAN+U relaxation in a fixed cell, 7 runs (24 atoms, 128 k-points, spin-polarised): from 2.1 min (3 steps) to 4.4 min (8 steps) on 16 vCPUs (AMD EPYC), summing to 22 min.", "r²SCAN+U single point with band energies, 3 runs (24 atoms, 128 k-points, spin-polarised): from 46 s (bands at 53 k-points) to 2.0 min (bands at 60 k-points) on 16 vCPUs, summing to 4.1 min.", "Together these used 7.1 vCPU-hours."]}}